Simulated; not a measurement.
{"formula": "NiTi3V2(PO4)6", "space_group": "R3", "property": "phonon spectrum", "method": {"name": "harmonic phonons by finite displacements in r²SCAN+U", "program": "The DFT code for the forces and phonopy 4.13 for the interpolation, with our own scripts for the force constants and sums", "known_error": "In our tests of r²SCAN on magnetic insulators, mostly with a U, the highest optical frequency at Γ, without any longitudinal shift, was typically 1% from the measured one and at worst 35% (17 crystals), and the entropy, which lacks the spins' part, up to 22% too low (4)."}, "notes": ["The force constants are from frozen waves at 4 distinct wavevectors, on a superlattice that is at least 16 Å across.", "The LO–TO splitting is from Born charges and ε∞ found by perturbation theory with PBEsol+U, on the crystal as relaxed in PBEsol+U, with a U of 6.2 eV on Ni and 2.4 eV on V, so the longitudinal modes and the highest frequency are less sure than the rest.", "The optical frequencies at Γ are without the shift of the longitudinal modes.", "The sums over the modes are given whether or not the crystal survives to each temperature, and leave out anharmonicity, thermal expansion and the spins' part.", "An instability between the calculated wavevectors could be missed, as could a weak one to a uniform strain.", "The Debye temperature is that of a Debye spectrum with the same mean frequency, and can lie far from the usual one, which rests on the sound waves.", "The dispersion's lines are in the reciprocal axes of the conventional cell, and run from Γ up to the wave that doubles the primitive cell. A point with * is interpolated, which is least sure for the lowest branches, and can make a real mode imaginary. At ζ = 0 the longitudinal modes have their shift for that direction. Only the lowest and the highest modes are listed, and … stands for the rest.", "Wavevectors q are in the reciprocal axes of the conventional cell.", "The remaining notes are on the crystal's structure and ground state.", "In our tests on oxides, the gap in r²SCAN with a U missed measured ones by 0.5 eV on average, and was about as often too wide as too narrow.", "r²SCAN+U can choose the wrong magnetic order, or give one to a crystal that really has none."], "caution": "The crystal's structure or ground state is in some doubt; see the notes after the results.", "values": {"has_imaginary_modes": false, "highest_frequency_cm-1": 1291, "optical_frequencies_at_gamma_cm-1": [100, 100, 104, 104, 106, 131, 152, 159, 159, 164, 164, 173, 176, 180, 182, 182, 199, 199, 208, 208, 217, 219, 219, 236, 236, 237, 245, 257, 257, 259, 270, 270, 270, 283, 283, 288, 288, 294, 295, 309, 318, 318, 342, 342, 343, 367, 367, 373, 373, 377, 380, 380, 391, 432, 442, 443, 443, 447, 447, 463, 467, 467, 481, 531, 531, 541, 541, 545, 551, 554, 554, 558, 569, 569, 579, 638, 659, 659, 672, 672, 693, 909, 909, 932, 932, 952, 952, 956, 972, 972, 990, 1002, 1002, 1018, 1048, 1048, 1058, 1089, 1089, 1121, 1139, 1153, 1224, 1224, 1270], "highest_longitudinal_frequency_at_gamma_cm-1": 1291, "frequencies_at_zone_boundary_cm-1": {"q = (1/2, 0, 1/2)": [74, 80, 93, 98, 99, 102, 112, 115, 133, 135, 145, 148, 165, 171, 173, 177, 178, 187, 188, 191, 197, 203, 207, 209, 212, 221, 222, 235, 240, 245, 247, 248, 252, 260, 267, 276, 283, 286, 288, 290, 306, 314, 319, 322, 334, 339, 350, 352, 360, 361, 367, 374, 376, 381, 404, 415, 431, 438, 440, 448, 452, 455, 459, 463, 478, 482, 535, 536, 541, 545, 546, 550, 552, 558, 569, 571, 574, 579, 649, 651, 663, 672, 675, 684, 909, 917, 931, 948, 949, 958, 970, 973, 980, 1001, 1008, 1009, 1012, 1050, 1058, 1067, 1080, 1117, 1126, 1153, 1172, 1230, 1236, 1274], "q = (0, 1/2, 1)": [79, 91, 95, 99, 105, 107, 117, 119, 126, 130, 136, 141, 152, 154, 165, 168, 174, 180, 184, 191, 194, 205, 207, 219, 220, 225, 231, 233, 242, 246, 251, 255, 257, 265, 274, 278, 280, 286, 291, 298, 305, 314, 318, 324, 329, 337, 339, 353, 357, 364, 366, 373, 375, 382, 391, 407, 427, 434, 436, 447, 456, 458, 459, 465, 474, 481, 525, 533, 539, 540, 550, 554, 558, 561, 565, 572, 574, 588, 649, 657, 664, 670, 676, 684, 909, 916, 930, 943, 951, 955, 967, 973, 978, 999, 1006, 1011, 1013, 1051, 1054, 1067, 1078, 1105, 1117, 1166, 1179, 1227, 1237, 1280], "q = (0, 0, 3/2)": [92, 92, 102, 102, 113, 113, 118, 118, 118, 132, 140, 143, 168, 168, 172, 173, 173, 188, 188, 188, 194, 200, 200, 207, 208, 227, 229, 229, 246, 246, 251, 251, 256, 272, 273, 273, 277, 285, 285, 294, 294, 305, 314, 319, 319, 333, 343, 343, 364, 364, 366, 366, 402, 402, 407, 412, 412, 440, 445, 449, 449, 457, 461, 461, 461, 492, 539, 539, 543, 543, 543, 558, 560, 560, 568, 572, 579, 579, 656, 656, 668, 668, 671, 682, 908, 908, 931, 931, 949, 949, 972, 972, 977, 998, 1004, 1004, 1033, 1049, 1049, 1063, 1089, 1089, 1100, 1172, 1202, 1224, 1224, 1291]}, "dispersion_cm-1": {"(ζ, 0, 0)": {"ζ = 0": [0, 0, 0, 100, 101, 104, 104, 106, 131, 152, 159, 159, 164, 166, 173, 176, 180, "…", 1151, 1153, 1224, 1238, 1270], "ζ = 3/4*": [82, 86, 96, 97, 107, 111, 113, 126, 130, 138, 143, 147, 152, 155, 167, "…", 1170, 1184, 1226, 1230, 1285], "ζ = 3/2": [79, 91, 95, 99, 105, 107, 117, 119, 126, 130, 136, 141, 152, 154, 165, "…", 1166, 1179, 1227, 1237, 1280]}, "(ζ, ζ, 0)": {"ζ = 0": [0, 0, 0, 100, 101, 104, 104, 106, 131, 152, 159, 159, 164, 166, 173, 176, 180, "…", 1151, 1153, 1224, 1238, 1270], "ζ = 1/3*": [71, 83, 88, 95, 100, 103, 109, 115, 132, 135, 140, 144, 151, 160, 167, "…", 1162, 1171, 1232, 1234, 1276], "ζ = 1/2": [79, 91, 95, 99, 105, 107, 117, 119, 126, 130, 136, 141, 152, 154, 165, "…", 1166, 1179, 1227, 1237, 1280]}, "(0, 0, ζ)": {"ζ = 0": [0, 0, 0, 100, 100, 104, 104, 107, 131, 152, 159, 159, 164, 164, 173, 176, 182, 182, 183, 199, 199, 208, 208, 217, "…", 1124, 1150, 1190, 1224, 1224, 1291], "ζ = 3/4*": [55, 59, 89, 99, 101, 106, 110, 112, 134, 146, 149, 150, 160, 163, 166, "…", 1171, 1192, 1224, 1224, 1291], "ζ = 3/2": [92, 92, 102, 102, 113, 113, 118, 118, 118, 132, 140, 143, 168, 168, 172, 173, 173, 188, 188, 188, 194, 200, 200, "…", 1100, 1172, 1202, 1224, 1224, 1291]}}, "density_of_states": {"bin_width_cm-1": 100, "percent_of_modes": [4, 16, 18, 13, 10, 11, 6, 0, 0, 9, 7, 4, 3]}, "mean_frequency_cm-1": 497, "mean_frequency_by_element_cm-1": {"Ni": 230, "Ti": 336, "V": 227, "P": 644, "O": 513}, "debye_temperature_of_the_mean_frequency_K": 952, "widest_gap_cm-1": 214, "branch_groups": [{"branches": 66, "range_cm-1": [0, 492], "kinetic_energy_percent": {"O": 67, "Ti": 12}}, {"branches": 12, "range_cm-1": [525, 588], "kinetic_energy_percent": {"O": 60, "P": 33}}, {"branches": 6, "range_cm-1": [638, 693], "kinetic_energy_percent": {"O": 61, "P": 30}}, {"branches": 2, "range_cm-1": [907, 919], "kinetic_energy_percent": {"O": 63, "P": 37}}, {"branches": 4, "range_cm-1": [930, 959], "kinetic_energy_percent": {"O": 64, "P": 35}}, {"branches": 7, "range_cm-1": [966, 1033], "kinetic_energy_percent": {"O": 78, "P": 21}}, {"branches": 6, "range_cm-1": [1048, 1139], "kinetic_energy_percent": {"O": 78, "P": 21}}, {"branches": 2, "range_cm-1": [1150, 1202], "kinetic_energy_percent": {"O": 66, "P": 33}}, {"branches": 2, "range_cm-1": [1224, 1239], "kinetic_energy_percent": {"O": 65, "P": 35}}, {"branches": 1, "range_cm-1": [1270, 1291], "kinetic_energy_percent": {"O": 63, "P": 37}}], "zero_point_energy_meV_per_atom": 92.3, "vibrational_free_energy_meV_per_atom": {"50 K": 92, "100 K": 91, "200 K": 85, "298 K": 72, "600 K": 2, "1000 K": -142}, "vibrational_entropy_J_per_K_mol_atoms": {"50 K": 0.7, "100 K": 3.3, "200 K": 9.5, "298 K": 15.2, "600 K": 28.6, "1000 K": 40.2}, "isochoric_heat_capacity_J_per_K_mol_atoms": {"50 K": 1.9, "100 K": 6.0, "200 K": 12.4, "298 K": 16.2, "600 K": 21.5, "1000 K": 23.5}, "isochoric_specific_heat_at_298_K_J_per_g_K": 0.667, "mean_on_site_force_constant_N_per_m": {"Ni": 222, "Ti": 404, "V": 179, "P": 988, "O": 354}, "rms_displacement_along_one_axis_at_298_K_Å": {"Ni": 0.07, "Ti": 0.063, "V": 0.07, "P": 0.063, "O": 0.093}, "rms_displacement_along_one_axis_at_0_K_Å": {"Ni": 0.039, "Ti": 0.038, "V": 0.041, "P": 0.038, "O": 0.058}, "rms_displacement_by_axis_at_298_K_Å": {"Ni": {"c": 0.065, "perpendicular to c": 0.072}, "Ti": {"c": 0.061, "perpendicular to c": 0.065}, "V": {"c": 0.063, "perpendicular to c": 0.073}, "P": {"c": 0.069, "perpendicular to c": 0.06}, "O": {"c": 0.092, "perpendicular to c": 0.093}}}, "structure": {"cell": {"a": 8.565, "c": 20.625}, "sites": [["Ni", "3a", 0, 0, -0.0009], ["Ti", "3a", 0, 0, 0.2132], ["Ti", "3a", 0, 0, 0.5037], ["Ti", "3a", 0, 0, 0.7162], ["V", "3a", 0, 0, 0.36], ["V", "3a", 0, 0, 0.8589], ["P", "9b", 0.0405, 0.3741, 0.7728], ["P", "9b", 0.0399, 0.6681, 0.2755], ["O", "9b", 0.0018, 0.8097, 0.6698], ["O", "9b", 0.0044, 0.1906, 0.1674], ["O", "9b", 0.0036, 0.2043, 0.0449], ["O", "9b", 0.0184, 0.8365, 0.2824], ["O", "9b", 0.0224, 0.1851, 0.7823], ["O", "9b", 0.159, 0.6908, 0.2166], ["O", "9b", 0.1635, 0.4888, 0.1049], ["O", "9b", 0.1664, 0.6924, 0.5976]], "relaxed_in": "r²SCAN+U (U = 2.4 eV on Ni, 1.4 eV on Ti and 1 eV on V)", "starting_structure": "a calculated one from the Alexandria database"}, "ground_state": {"method": "r²SCAN+U", "program": "dft", "energy_above_hull_meV_per_atom": 28, "magnetic_order": "ferromagnetic", "kind_of_order_is_decided_in_this_method": false}, "notes_on_the_results": {"notes": ["The zone's boundary is listed only where a wave doubles the cell. The softest mode there has 59% of its kinetic energy on O, 13% on P and 10% on Ti. O moves furthest.", "The forces are those of its calculated ferromagnetic order at 0 K.", "The remaining notes are on the crystal's structure and ground state.", "The lowest calculated mixture of competing phases rests on the fitted energy of Ni, with which that metal's compounds are usually off by 0.1 eV for each of its atoms, and seldom by over 0.3. Alloys and other metal-rich compounds of Ni are left out in r²SCAN+U, and one of them might lower the mixture.", "The magnetic order is undecided, since the lowest states are too close to rank with confidence."]}, "run_times": {"this_property": ["r²SCAN+U single point, 330 runs (spin-polarised): from 92 s (36 atoms, 128 k-points) to 20 min (72 atoms, 64 k-points) on 16 vCPUs (Intel Xeon), summing to 34 h.", "PBEsol+U single point (36 atoms, 3×3×3 k-mesh, spin-polarised): 41 s on 4 vCPUs (Intel Xeon).", "PBEsol+U single point, 2 runs (36 atoms, spin-polarised): 36 s (98 k-points) and 38 s (128 k-points) on 16 vCPUs (Intel Xeon).", "PBEsol+U relaxation (36 atoms, 50 k-points, spin-polarised, 7 steps): 59 s on 16 vCPUs (Intel Xeon).", "PBEsol+U single point with band energies, 3 runs (36 atoms, 98 k-points, spin-polarised): from 39 s (bands at 12 k-points) to 1.8 min (bands at 71 k-points) on 16 vCPUs (Intel Xeon), summing to 3.6 min.", "PBEsol+U DFPT permittivity and Born charges with their ground state (36 atoms, 4×4×4 k-mesh, further k-points of its own for the field's response, spin-polarised): 2.5 min on 16 vCPUs (Intel Xeon).", "phonopy, phonon spectrum and thermal properties from given force constants (36 atoms): 10 s on 4 vCPUs (AMD EPYC).", "phonopy, phonon density of states from given force constants (36 atoms): 4 s on 4 vCPUs (AMD EPYC).", "phonopy, phonon dispersion from given force constants (36 atoms): 2 s on 4 vCPUs (AMD EPYC).", "Together these used 546 vCPU-hours."]}}